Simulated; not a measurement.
{"formula": "CaCu3Pt4O12", "space_group": "Im-3", "property": "phonon spectrum", "method": {"name": "harmonic phonons by finite displacements in r²SCAN", "program": "Our DFT code for the forces and phonopy 4.13 for the interpolation, with our own scripts for the force constants and sums", "known_error": "In our tests of r²SCAN, 11 of 136 crystals with a measured structure had an imaginary mode, and in 7 crystals whose lowest mode was at 20i to 73i cm⁻¹, VASP's lay within 9 cm⁻¹ of it."}, "notes": ["The force constants are from frozen waves at 6 distinct wavevectors, on a superlattice that is at least 12 Å across.", "Its magnetic state has less symmetry than its space group, as has any distortion that comes with it, which can split modes, and where it makes two kinds of one named point, the softer is listed.", "The LO–TO splitting is from Born charges and ε∞ found by perturbation theory in our DFT code with PBEsol+U, on the crystal as relaxed in PBEsol+U, with a U of 7 eV on Cu, so the longitudinal modes and the highest frequency are less sure than the rest.", "The optical frequencies at Γ are without the shift of the longitudinal modes.", "The zone's boundary is listed only where a wave doubles the cell.", "The dispersion's lines are in the reciprocal axes of the conventional cell, and run from Γ up to the wave that doubles the primitive cell. A point with * is interpolated, which is least sure for the lowest branches, and can make a real mode imaginary. At ζ = 0 the longitudinal modes have their shift for that direction. The moments make some equivalent directions unlike. Each line is only one of those, and its indices don't say which.", "A negative frequency is an imaginary one.", "The values leave out spin–orbit coupling.", "The remaining notes are on the crystal's structure and ground state.", "The measured crystal that matches it was made under high pressure, and may be only metastable at normal pressure.", "r²SCAN binds monovalent Cu in oxides too weakly against divalent Cu and the metal, by about 0.1 eV for each Cu atom in our test against measurement. So it makes Cu₂O unstable against CuO and Cu, though the real one is stable.", "A non-collinear magnetic order, of which none was calculated, may be lower.", "r²SCAN can choose the wrong magnetic order, or give one to a crystal that really has none."], "caution": "Some of these results are doubtful; see the notes after them.", "values": {"has_imaginary_modes": true, "most_imaginary_frequency_cm-1": -73, "most_imaginary_at": "Γ", "highest_frequency_cm-1": 671, "optical_frequencies_at_gamma_cm-1": [-73, -72, -72, 128, 128, 128, 134, 135, 136, 136, 136, 136, 173, 173, 174, 190, 190, 190, 225, 225, 226, 234, 234, 235, 242, 244, 272, 273, 273, 318, 318, 318, 331, 483, 483, 483, 532, 582, 584, 594, 596, 611, 616, 616, 616, 632, 633, 633, 643, 643, 645, 653, 653, 654, 654, 655, 655], "highest_longitudinal_frequency_at_gamma_cm-1": 668, "frequencies_at_zone_boundary_cm-1": {"N": [-43, -17, 27, 89, 91, 93, 97, 130, 140, 143, 144, 153, 160, 164, 169, 171, 171, 175, 180, 182, 187, 200, 204, 205, 217, 222, 225, 251, 254, 257, 282, 285, 297, 300, 304, 336, 504, 516, 516, 550, 570, 573, 593, 599, 604, 606, 611, 616, 625, 628, 631, 636, 638, 640, 643, 644, 652, 657, 660, 663], "H": [77, 77, 77, 108, 110, 110, 113, 114, 114, 141, 142, 142, 143, 144, 144, 170, 170, 170, 180, 180, 181, 201, 209, 210, 226, 227, 227, 227, 227, 227, 292, 294, 294, 301, 302, 336, 542, 542, 543, 568, 569, 569, 584, 584, 585, 590, 591, 591, 605, 605, 606, 639, 650, 651, 652, 652, 654, 669, 669, 670]}, "dispersion_cm-1": {"(ζ, 0, 0)": {"ζ = 0": [-73, -72, -72, 0, 0, 0, 127, 128, 129, 134, 135, 136, 136, 136, 140, 173, 173, 175, 190, 190, 196, 225, 226, 227, 234, 234, 235, 242, 244, 272, 273, 277, 318, 318, 322, 331, 483, 483, 483, 532, 582, 584, 594, 596, 611, 616, 616, 617, 632, 633, 643, 643, 645, 651, 653, 653, 654, 654, 655, 666], "ζ = 1/2*": [-45, -35, 33, 58, 58, 123, 124, 127, 136, 137, 138, 142, 146, 154, 164, 166, 167, 173, 177, 182, 188, 207, 208, 212, 218, 227, 229, 251, 252, 256, 278, 282, 304, 306, 307, 335, 506, 512, 516, 539, 572, 582, 588, 597, 603, 606, 608, 614, 615, 629, 633, 635, 639, 639, 646, 652, 653, 661, 665, 668], "ζ = 1": [77, 77, 77, 108, 110, 110, 113, 114, 114, 141, 142, 142, 143, 144, 144, 170, 170, 170, 180, 180, 181, 201, 209, 210, 226, 227, 227, 227, 227, 227, 292, 294, 294, 301, 302, 336, 542, 542, 543, 568, 569, 569, 584, 584, 585, 590, 591, 591, 605, 605, 606, 639, 650, 651, 652, 652, 654, 669, 669, 670]}, "(ζ, ζ, 0)": {"ζ = 0": [-73, -72, -72, 0, 0, 0, 128, 128, 128, 134, 135, 136, 136, 136, 141, 173, 173, 175, 190, 190, 196, 225, 226, 228, 234, 234, 235, 242, 244, 272, 273, 277, 318, 318, 323, 331, 483, 483, 483, 532, 582, 584, 594, 596, 611, 616, 616, 617, 632, 633, 643, 643, 645, 650, 653, 654, 654, 654, 655, 666], "ζ = 1/4*": [-62, -59, -44, 42, 55, 91, 123, 127, 131, 135, 139, 139, 148, 149, 158, 163, 172, 172, 185, 191, 195, 209, 216, 217, 226, 228, 230, 261, 261, 264, 268, 270, 308, 311, 311, 336, 495, 495, 497, 538, 580, 590, 595, 597, 609, 610, 617, 620, 622, 631, 632, 637, 644, 648, 648, 649, 652, 655, 657, 664], "ζ = 1/2": [-40, -21, 27, 89, 91, 93, 97, 130, 139, 143, 144, 153, 160, 164, 169, 170, 171, 175, 179, 182, 187, 200, 204, 204, 217, 222, 225, 249, 256, 257, 280, 284, 297, 300, 304, 336, 504, 516, 516, 550, 570, 573, 594, 599, 606, 608, 613, 616, 625, 626, 630, 636, 639, 640, 643, 646, 650, 657, 661, 663]}, "(ζ, ζ, ζ)": {"ζ = 0": [-73, -72, -72, 0, 0, 0, 128, 128, 128, 134, 135, 136, 136, 136, 142, 173, 173, 175, 190, 190, 196, 225, 226, 228, 234, 234, 235, 242, 244, 272, 273, 276, 318, 318, 323, 331, 483, 483, 483, 532, 582, 584, 594, 596, 611, 616, 616, 617, 632, 633, 643, 643, 645, 650, 653, 654, 654, 654, 655, 667], "ζ = 1/2*": [-22, -20, -19, 104, 105, 117, 117, 117, 136, 137, 137, 151, 152, 152, 155, 182, 182, 182, 192, 192, 192, 198, 199, 199, 222, 223, 223, 249, 250, 251, 288, 288, 289, 296, 297, 334, 514, 514, 514, 571, 572, 572, 582, 604, 604, 607, 613, 614, 630, 631, 637, 638, 638, 638, 639, 639, 640, 656, 656, 658], "ζ = 1": [77, 77, 77, 108, 110, 110, 113, 114, 114, 141, 142, 142, 143, 144, 144, 170, 170, 170, 180, 180, 181, 201, 209, 210, 226, 227, 227, 227, 227, 227, 292, 294, 294, 301, 302, 336, 542, 542, 543, 568, 569, 569, 584, 584, 585, 590, 591, 591, 605, 605, 606, 639, 650, 651, 652, 652, 654, 669, 669, 670]}}, "density_of_states": {"bin_width_cm-1": 40, "percent_of_modes": [1, 2, 5, 13, 12, 10, 6, 7, 2, 0, 0, 0, 4, 3, 6, 15, 12], "percent_imaginary": 2.9}, "mean_frequency_cm-1": null, "zero_point_energy_meV_per_atom": null, "vibrational_entropy_J_per_K_mol_atoms": null, "isochoric_heat_capacity_J_per_K_mol_atoms": null}, "structure": {"cell": {"a": 7.503}, "sites": [["Ca", "2a", 0, 0, 0], ["Cu", "6b", 0, 0.5, 0.5], ["Pt", "8c", 0.25, 0.25, 0.25], ["O", "24g", 0, 0.1687, 0.3062]], "relaxed_in": "r²SCAN", "starting_structure": "a measured one from the Crystallography Open Database"}, "ground_state": {"method": "r²SCAN", "program": "our DFT code", "energy_above_hull_meV_per_atom": 38, "magnetic_order": "antiferromagnetic"}, "notes_on_the_results": {"notes": ["There are imaginary modes at 5 of the 6 wavevectors that were calculated. The lowest calculated mode is 73i cm⁻¹ at Γ. It has 100% of its kinetic energy on O. O moves furthest. So the crystal would distort at 0 K, unless zero-point motion prevents it. Heat can make such a structure stable, which harmonic phonons can't show.", "The sums over the modes don't count as values, since they need every mode to be real. With every imaginary mode, which is 2.9% of all, taken as a real one of the same size, the sums over the zone give a mean frequency of 352 cm⁻¹, a zero-point energy of 65.5 meV per atom, and at 298 K an entropy of 21.8 and a heat capacity of 19.0 J/(K·mol of atoms). The lowest gap in the spectrum runs from 324 to 331 cm⁻¹.", "The forces are those of its calculated antiferromagnetic order at 0 K.", "The remaining notes are on the crystal's structure and ground state.", "Without a U, the gap in r²SCAN of a compound with moments on an open d shell can be several times too narrow."]}, "run_times": {"this_property": ["Our DFT code, r²SCAN single point, 291 runs (spin-polarised): from 74 s (40 atoms, 128 k-points) to 5.2 min (80 atoms, 64 k-points) on 16 vCPUs, summing to 14 h.", "Our DFT code, PBEsol+U single point, 4 runs (40 atoms, spin-polarised): from 21 s (30 k-points) to 68 s (128 k-points) on 16 vCPUs (AMD EPYC), summing to 2.6 min.", "Our DFT code, PBEsol+U search for the lowest filling of the orbitals (40 atoms, 9 k-points, spin-polarised, light settings): 59 s on 4 vCPUs (AMD EPYC).", "Our DFT code, PBEsol+U relaxation (40 atoms, 48 k-points, spin-polarised, 9 steps): 87 s on 16 vCPUs (AMD EPYC).", "Our DFT code, PBEsol+U single point with band energies, 2 runs (40 atoms, 96 k-points, spin-polarised): 64 s (bands at 5 k-points) and 3.5 min (bands at 102 k-points) on 16 vCPUs (AMD EPYC).", "Our DFT code, PBEsol+U DFPT permittivity and Born charges with their ground state (40 atoms, 96 k-points, spin-polarised): 93 min on 32 vCPUs (Intel Xeon).", "phonopy, phonon spectrum and thermal properties from given force constants (20 atoms): 8 s on 4 vCPUs (AMD EPYC).", "phonopy, phonon density of states from given force constants (20 atoms): 4 s on 4 vCPUs (AMD EPYC).", "phonopy, phonon dispersion from given force constants (20 atoms): 2 s on 4 vCPUs (AMD EPYC).", "Together these used 278 vCPU-hours."]}}